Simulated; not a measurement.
{"formula": "Sr6AsP3", "space_group": "P2_1/c", "property": "band gap", "method": {"name": "HSE06, without phonons or spin–orbit coupling, but for the values that name the coupling", "program": "dft", "known_error": "In our tests on 150 semiconductors to which it gave 1 to 4 eV, HSE06 missed the measured gap by 0.3 eV on average, and was up to about 1 eV too narrow in ionic ones."}, "values": {"band_gap_eV": 1.6, "gap_type": "direct", "valence_top_at": "Γ", "conduction_bottom_at": "Γ", "least_direct_gap_eV": 1.6, "band_gap_with_spin_orbit_eV": 1.59}, "structure": {"cell": {"a": 7.652, "b": 8.015, "c": 13.139, "beta": 123.58}, "sites": [["Sr", "4e", 0.0989, 0.0869, 0.2518], ["Sr", "4e", 0.292, 0.6891, 0.0975], ["Sr", "4e", 0.3856, 0.1765, 0.0541], ["As", "2a", 0, 0, 0], ["P", "2d", 0.5, 0, 0.5], ["P", "4e", 0.2889, 0.0697, 0.7706]], "relaxed_in": "r²SCAN+rVV10", "starting_structure": "a calculated one from the Alexandria database"}, "ground_state": {"method": "r²SCAN+rVV10", "program": "dft", "energy_above_hull_meV_per_atom": 64, "band_gap_eV": 1.34, "magnetic_order": "none"}, "notes_on_the_results": {"notes": ["The gap with spin–orbit coupling is HSE06's, less the 0.01 eV that the coupling takes from the gap in r²SCAN on this structure."]}, "run_times": {"this_property": ["HSE06 single point with band energies (20 atoms, 24 k-points, bands at 4 k-points): 34 s on 32 vCPUs (AMD EPYC).", "r²SCAN single point (20 atoms, 18 k-points): 19 s on 4 vCPUs (AMD EPYC).", "r²SCAN single point (20 atoms, 60 k-points): 12 s on 16 vCPUs (AMD EPYC).", "r²SCAN single point with band energies, 2 runs (20 atoms, 18 k-points): 11 s (bands at 10 k-points) and 23 s (bands at 68 k-points) on 16 vCPUs (AMD EPYC).", "r²SCAN+SOC single point with band energies (20 atoms, 18 k-points, with a search for the band edges over many further k-points): 30 s on 16 vCPUs (AMD EPYC).", "Together these used 40 vCPU-minutes.", "Of these, the runs added for a study of the band edges with spin–orbit coupling (methods run: r²SCAN, r²SCAN+SOC) used 22 vCPU-minutes.", "A calculation may also rest on runs that weren't added for it."]}}